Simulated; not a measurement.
{"formula": "BaCuMgTe3", "space_group": "Cmcm", "property": "plasma frequency and Fermi velocity", "method": {"name": "r²SCAN+rVV10", "program": "The DFT code and BoltzTraP2 26.3.1", "known_error": "In our tests on 28 metals, its plasma frequencies missed the measured ones by 13% in the median and were mostly too high, most of all in the magnets Fe and FeSn, at 1.7 and 2.6 times the measured."}, "notes": ["BoltzTraP2 interpolated the bands from 306 irreducible k-points. The sums over the Fermi surface are at 300 K, without spin–orbit coupling. The plasma frequency is Drude's, unscreened. All electrons are taken to have one mean free path λ, which isn't calculated. Correlations that make electrons heavier are left out."], "values": {"plasma_frequency_eV": 2.07, "rms_fermi_velocity_1e5_m_per_s": 3.07, "resistivity_times_mean_free_path_1e-16_ohm_m2": 36.7, "lowest_plasma_frequency_eV": 1.51, "highest_plasma_frequency_eV": 2.59, "resistivity_times_mean_free_path_along_best_axis_1e-16_ohm_m2": 23.2, "resistivity_times_mean_free_path_along_worst_axis_1e-16_ohm_m2": 67.7}, "structure": {"cell": {"a": 4.405, "b": 13.838, "c": 11.382}, "sites": [["Ba", "4c", 0, 0.2469, 0.25], ["Cu", "4c", 0, 0.5431, 0.25], ["Mg", "4a", 0, 0, 0], ["Te", "4c", 0, 0.9457, 0.25], ["Te", "8f", 0, 0.3615, 0.5517]], "relaxed_in": "r²SCAN+rVV10", "starting_structure": "a calculated one from the Alexandria database"}, "ground_state": {"method": "r²SCAN+rVV10", "program": "dft", "energy_above_hull_meV_per_atom": 69, "magnetic_order": "none"}, "notes_on_the_results": {"notes": ["The plasma frequency is 2.59 eV along a, 1.97 along b and 1.51 along c, with a root mean square of 2.07. On their own k-mesh, these sums have 0.51 states per eV and atom at the Fermi level.", "The resistivity times λ is 23.2 × 10⁻¹⁶ Ω m² along a, 41.8 along b and 67.7 along c, with a harmonic mean of 36.7."]}, "run_times": {"this_property": ["r²SCAN+rVV10 single point with band energies, 5 runs (12 atoms, 144 k-points): from 9 s (bands at 54 k-points) to 43 s (bands at 320 k-points) on 16 vCPUs, summing to 2.2 min.", "BoltzTraP2, band interpolation and Boltzmann transport, 3 runs (12 atoms, 7 bands): from 3 s (54 irreducible k-points) to 4 s (306 irreducible k-points) on 4 vCPUs (AMD EPYC), summing to 10 s.", "Together these used 36 vCPU-minutes."]}}